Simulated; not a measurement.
{"material": "amorphous SiO₂/largely crystalline HfO₂ with an oxide layer of 50% Al and 50% Ti, at 3.6×10¹⁴ cations/cm²", "family": "thinner and thicker dipole layers between amorphous silica and largely crystalline hafnia", "design": {"dopant": "Al", "codopant": "Ti", "share": 50, "cations": 4}, "added_cations_1e14_per_cm2": {"Al": 1.81, "Ti": 1.81}, "method": "Learned potentials made this structure. NEP89 quenched the two films, and PET-MAD relaxed them, and then, with every mass set to 25 u, melted the middle of the stack at 5000 K, held it at 3200 K for 4.5 ps, cooled it to 1400 K in 9 ps and then to 100 K, and relaxed it. r²SCAN at 500 eV (PAW, Γ point, dipole correction) then relaxed it for up to 12 steps, towards 0.12 eV/Å. Atoms tagged 0 stayed where the potentials put them, and those tagged 2 moved as one body. The undoped stacks' and crystalline oxides' values were calculated beforehand in the DFT code, with the same PAW files. A threshold shift is the vacuum step of a blank, which is the same stack with a layer of HfO₂, less this stack's. The blank's layer has as many cations as this one. What HSE06 adds to the blank is taken from a blank with eight. No cell was tested for whether bonds still join the silica to the hafnia.", "check_against_measurements": "At this dose the method failed its check. With La, Al and Y, mean shifts from the blank were 0.165 V off, where predicting no shift gives 0.166, though the three came out in the measured order. From the stack with no layer, which wasn't the check's zero, they were 0.05 V off. The measured values were interpolated or scaled from other doses, and the other elements and quantities are unchecked at this one. Measured with Al alone, in other stacks: +40 mV for each 10¹⁴/cm² (Suarez-Segovia et al., IEEE Electron Device Letters), and +0.12 V for 0.56 nm of its oxide (Zheng et al., IEEE Transactions on Electron Devices, 2022). Measured with Ti alone, in other stacks: about +0.25 V for 1 nm of its oxide (Maeng et al., Applied Physics Letters 96, 082905, 2010).", "limits": "There is no silicon channel, gate metal or fixed charge, and the layer was put at the interface by hand. The potentials have no explicit long-range electrostatics. PET-MAD's energies favour large dipoles more than r²SCAN's do, so it probably exaggerates differences between layers. The slab's free faces can set its gap. The melt's height is fixed by an assumed volume for each oxide, which the added thickness mostly repeats.", "note": "This is one small glass. Its step scatters from glass to glass by 0.6 to 1.2 V, depending on the layer, so only the mean of many is a prediction. A state's shares are as the DFT code divides it among the atoms, and another division would give other shares.", "zero_of_the_shifts": "The blank only adds HfO₂ to HfO₂, which should shift nothing, yet its vacuum step lies 0.21 ± 0.05 V from that of the stack with no layer, for an unknown cause. So the zero of these shifts is unsure by about that much, and those from the blank were mostly more negative than the measured ones.", "threshold_shift_of_all_cells_V": {"mean": 0.027, "standard_error": 0.071, "cells": 127, "mean_from_the_stack_with_no_layer": 0.244}, "r2SCAN": {"vacuum_step_hafnia_less_silica_eV": -0.822, "slab_gap_eV": 3.222, "highest_filled_state_shares": {"O": 0.94, "Si": 0.0, "Hf": 0.04, "Ti": 0.0, "Al": 0.01}, "lowest_empty_state_shares": {"O": 0.24, "Si": 0.02, "Hf": 0.02, "Ti": 0.72, "Al": 0.0}, "threshold_shift_V": -0.297, "largest_force_left_eV_per_angstrom": 0.094, "dopants": {"Al": {"effective_coordination_number": 3.83, "oxygen_bond_angstrom": 1.749, "share_of_its_oxygens_on_Si": 0.38, "share_of_its_oxygens_on_Hf": 0.62}, "Ti": {"effective_coordination_number": 4.46, "oxygen_bond_angstrom": 1.879, "share_of_its_oxygens_on_Si": 0.4, "share_of_its_oxygens_on_Hf": 0.6}}, "Si_O_Si_bridges": 43, "oxygens_on_one_Si": 10, "O_O_bonds": 0}, "HSE06_on_that_structure": {"vacuum_step_hafnia_less_silica_eV": -0.925, "slab_gap_eV": 4.494}, "structure_from_the_learned_potentials": {"cell_angstrom": [10.5, 10.5, 28.0], "elements": "O O O O Si O O Si O O O Si O O Si O O Si O O O O O O O O O O Si O Si O Si O O Si O Si O O O O Si O Si O O Si O O Si Si Si O O Si O O O O O Si Si O Si Si O Si Si Si O O O O O O O O O O O Hf Hf O Hf Hf O O O O O O O O O O O O O Hf O Hf O Hf O O O Hf O O O O Hf O O O O O Hf O Hf O Hf Hf Hf Hf Hf Hf Hf Hf O O O Hf Hf O O Hf O O O Hf O Hf Ti O Ti Al O O O O Al O O", "tags": "10111101010011110011001101001001100010001001010101010111000000010100100111211111222121211122212122222212121112221111221211211111212212222222111211111111111", "positions_angstrom": [[1.19, 1.757, 10.258], [8.316, 8.392, 5.647], [5.571, 4.144, 11.67], [1.86, 1.309, 12.888], [1.749, 2.377, 11.674], [4.316, 10.022, 14.62], [6.318, 6.711, 5.469], [4.81, 2.701, 11.637], [1.421, 1.264, 5.723], [6.287, 9.75, 10.507], [6.534, 1.057, 6.148], [5.37, 5.598, 6.16], [3.799, 10.001, 10.366], [4.244, 5.312, 9.919], [9.356, 7.604, 10.836], [0.707, 3.514, 12.098], [9.181, 1.003, 5.789], [1.27, 0.757, 9.02], [7.53, 0.886, 14.363], [8.742, 2.619, 12.659], [0.269, 9.429, 5.924], [5.67, 9.144, 5.956], [0.41, 7.833, 10.99], [3.172, 7.563, 9.262], [2.613, 5.385, 7.764], [8.608, 7.699, 12.286], [7.86, 4.992, 8.325], [8.038, 2.604, 7.506], [5.064, 5.65, 11.297], [3.978, 0.631, 5.924], [2.709, 4.539, 6.38], [9.096, 6.326, 9.999], [2.696, 8.85, 10.153], [3.137, 3.019, 6.677], [5.168, 0.045, 8.221], [8.206, 8.943, 8.548], [1.418, 9.703, 9.604], [0.126, 0.5, 6.306], [1.202, 4.577, 5.787], [2.591, 0.856, 8.093], [3.223, 2.971, 11.431], [9.595, 8.329, 7.969], [6.825, 8.054, 6.23], [6.241, 6.752, 10.932], [2.78, 1.459, 6.592], [5.278, 1.704, 10.415], [8.992, 4.563, 5.985], [0.958, 8.323, 12.444], [10.44, 6.802, 5.995], [5.063, 2.012, 13.081], [10.389, 5.257, 6.468], [0.878, 0.423, 13.851], [3.793, 6.082, 8.604], [0.345, 9.753, 12.843], [9.336, 3.822, 10.326], [8.705, 2.014, 14.184], [3.939, 5.173, 5.492], [8.042, 10.459, 7.982], [7.034, 8.044, 7.859], [0.086, 0.824, 7.919], [4.993, 6.322, 7.561], [9.786, 8.22, 6.354], [7.77, 4.099, 6.975], [8.474, 8.808, 10.144], [9.235, 4.966, 9.194], [5.161, 0.183, 9.839], [6.305, 4.276, 6.317], [5.329, 0.082, 6.598], [9.609, 3.815, 11.962], [7.97, 1.132, 6.87], [10.423, 5.112, 8.102], [2.538, 8.516, 11.899], [4.785, 5.15, 16.939], [9.6, 1.706, 17.104], [5.739, 7.032, 22.477], [9.831, 6.958, 18.767], [4.628, 3.396, 18.864], [9.873, 3.554, 18.863], [1.683, 10.328, 17.977], [4.672, 0.094, 18.892], [8.502, 1.781, 20.715], [1.782, 8.778, 22.103], [4.368, 0.029, 21.004], [1.895, 3.542, 18.738], [9.616, 3.531, 21.004], [6.192, 5.252, 18.395], [5.78, 5.275, 20.521], [5.951, 8.578, 13.055], [2.233, 1.962, 16.798], [7.154, 3.262, 18.221], [8.181, 7.027, 22.529], [2.929, 0.028, 22.528], [3.253, 5.279, 20.716], [3.508, 7.233, 15.054], [0.488, 7.03, 22.475], [2.249, 5.153, 16.85], [5.739, 3.528, 22.479], [0.532, 8.777, 20.518], [2.93, 3.528, 22.531], [1.781, 5.278, 22.103], [8.181, 0.028, 22.527], [7.034, 8.777, 22.105], [6.659, 8.469, 16.584], [1.782, 1.776, 22.103], [10.167, 4.797, 16.716], [0.53, 5.279, 20.517], [8.382, 3.154, 15.285], [0.473, 8.737, 18.434], [4.55, 6.986, 18.809], [3.252, 1.78, 20.715], [8.504, 8.778, 20.714], [8.501, 5.279, 20.713], [8.242, 7.34, 16.916], [4.863, 1.639, 16.459], [7.715, 5.321, 17.068], [1.753, 7.257, 18.022], [8.18, 3.53, 22.531], [5.78, 1.77, 20.521], [3.059, 0.055, 16.47], [0.529, 1.77, 20.519], [4.049, 8.119, 13.49], [7.02, 7.117, 18.677], [7.032, 1.777, 22.105], [5.7, 8.753, 18.301], [3.329, 3.569, 17.324], [3.478, 6.815, 16.986], [0.705, 1.828, 18.355], [0.699, 5.275, 18.308], [4.367, 3.53, 21.007], [5.905, 1.69, 18.426], [2.93, 7.028, 22.529], [5.78, 8.776, 20.521], [9.889, 0.086, 18.993], [9.618, 0.029, 21.002], [7.033, 5.278, 22.105], [3.252, 8.778, 20.714], [0.489, 3.53, 22.473], [4.368, 7.03, 21.004], [5.74, 0.03, 22.477], [0.489, 0.029, 22.475], [8.724, 6.954, 15.093], [5.594, 0.99, 14.623], [7.17, 0.187, 18.015], [9.618, 7.029, 21.002], [8.762, 3.706, 17.023], [4.237, 6.401, 12.449], [6.829, 8.338, 11.569], [8.847, 0.166, 17.55], [9.309, 5.183, 12.696], [3.966, 8.864, 17.127], [1.708, 10.25, 15.054], [10.141, 1.281, 14.394], [9.462, 6.626, 13.621], [9.48, 9.068, 17.052], [0.644, 7.223, 13.527]]}, "structure_after_r2SCAN": {"cell_angstrom": [10.5, 10.5, 28.0], "elements": "O O O O Si O O Si O O O Si O O Si O O Si O O O O O O O O O O Si O Si O Si O O Si O Si O O O O Si O Si O O Si O O Si Si Si O O Si O O O O O Si Si O Si Si O Si Si Si O O O O O O O O O O O Hf Hf O Hf Hf O O O O O O O O O O O O O Hf O Hf O Hf O O O Hf O O O O Hf O O O O O Hf O Hf O Hf Hf Hf Hf Hf Hf Hf Hf O O O Hf Hf O O Hf O O O Hf O Hf Ti O Ti Al O O O O Al O O", "tags": "10111101010011110011001101001001100010001001010101010111000000010100100111211111222121211122212122222212121112221111221211211111212212222222111211111111111", "positions_angstrom": [[1.195, 1.759, 10.243], [8.316, 8.392, 5.647], [5.626, 4.045, 11.607], [1.87, 1.186, 12.817], [1.768, 2.325, 11.671], [4.288, 9.833, 14.45], [6.318, 6.711, 5.469], [4.832, 2.626, 11.613], [1.421, 1.264, 5.723], [6.291, 9.652, 10.474], [6.534, 1.057, 6.148], [5.37, 5.598, 6.16], [3.804, 9.968, 10.37], [4.295, 5.232, 9.845], [9.389, 7.597, 10.774], [0.711, 3.441, 12.115], [9.181, 1.003, 5.789], [1.27, 0.757, 9.02], [7.528, 0.562, 14.045], [8.748, 2.439, 12.486], [0.269, 9.429, 5.924], [5.67, 9.144, 5.956], [0.459, 7.731, 10.881], [3.194, 7.542, 9.26], [2.613, 5.385, 7.764], [8.661, 7.64, 12.233], [7.86, 4.992, 8.325], [8.038, 2.604, 7.506], [5.13, 5.547, 11.212], [3.978, 0.631, 5.924], [2.709, 4.539, 6.38], [9.044, 6.318, 9.977], [2.697, 8.83, 10.136], [3.137, 3.019, 6.677], [5.168, 0.045, 8.221], [8.206, 8.943, 8.548], [1.429, 9.698, 9.591], [0.126, 0.5, 6.306], [1.202, 4.577, 5.787], [2.591, 0.856, 8.093], [3.244, 2.918, 11.435], [9.595, 8.329, 7.969], [6.825, 8.054, 6.23], [6.314, 6.647, 10.874], [2.78, 1.459, 6.592], [5.305, 1.637, 10.399], [8.992, 4.563, 5.985], [0.962, 8.204, 12.36], [10.44, 6.802, 5.995], [5.07, 1.91, 13.045], [10.389, 5.257, 6.468], [0.868, 0.267, 13.724], [3.793, 6.082, 8.604], [0.315, 9.635, 12.685], [9.39, 3.768, 10.254], [8.65, 1.757, 13.975], [3.939, 5.173, 5.492], [8.042, 10.459, 7.982], [7.034, 8.044, 7.859], [0.086, 0.824, 7.919], [4.993, 6.322, 7.561], [9.786, 8.22, 6.354], [7.77, 4.099, 6.975], [8.522, 8.825, 10.133], [9.235, 4.966, 9.194], [5.178, 0.12, 9.838], [6.305, 4.276, 6.317], [5.329, 0.082, 6.598], [9.612, 3.689, 11.89], [7.97, 1.132, 6.87], [10.423, 5.112, 8.102], [2.546, 8.433, 11.852], [4.654, 4.856, 16.685], [9.488, 1.411, 16.882], [5.626, 6.726, 22.225], [9.706, 6.67, 18.506], [4.518, 3.112, 18.62], [9.748, 3.264, 18.607], [1.598, 10.042, 17.77], [4.541, -0.184, 18.618], [8.388, 1.475, 20.463], [1.668, 8.472, 21.851], [4.255, -0.277, 20.752], [1.768, 3.258, 18.497], [9.502, 3.225, 20.752], [6.045, 4.962, 18.155], [5.666, 4.97, 20.269], [5.972, 8.388, 13.012], [2.143, 1.67, 16.584], [7.049, 2.974, 18.008], [8.068, 6.721, 22.277], [2.816, -0.277, 22.276], [3.139, 4.973, 20.464], [3.409, 6.985, 14.849], [0.375, 6.725, 22.223], [2.115, 4.865, 16.611], [5.626, 3.222, 22.227], [0.418, 8.471, 20.266], [2.816, 3.222, 22.279], [1.668, 4.972, 21.851], [8.067, -0.278, 22.276], [6.92, 8.472, 21.853], [6.564, 8.171, 16.369], [1.668, 1.471, 21.852], [10.027, 4.511, 16.467], [0.416, 4.973, 20.265], [8.172, 2.825, 15.095], [0.379, 8.459, 18.189], [4.435, 6.66, 18.564], [3.139, 1.474, 20.463], [8.39, 8.472, 20.462], [8.388, 4.974, 20.461], [8.153, 7.04, 16.754], [4.805, 1.385, 16.264], [7.574, 5.025, 16.838], [1.633, 6.96, 17.795], [8.067, 3.224, 22.279], [5.666, 1.465, 20.269], [3.038, -0.202, 16.32], [0.416, 1.464, 20.267], [4.037, 7.951, 13.388], [6.897, 6.815, 18.471], [6.919, 1.471, 21.853], [5.593, 8.454, 18.063], [3.203, 3.293, 17.091], [3.35, 6.515, 16.768], [0.598, 1.529, 18.116], [0.574, 4.987, 18.051], [4.253, 3.224, 20.756], [5.81, 1.406, 18.204], [2.816, 6.722, 22.277], [5.667, 8.471, 20.269], [9.78, -0.209, 18.745], [9.505, -0.276, 20.75], [6.919, 4.973, 21.854], [3.139, 8.473, 20.462], [0.376, 3.225, 22.221], [4.254, 6.725, 20.752], [5.626, -0.276, 22.225], [0.375, -0.277, 22.223], [8.671, 6.713, 14.943], [5.613, 0.757, 14.478], [7.064, -0.102, 17.773], [9.504, 6.724, 20.75], [8.625, 3.416, 16.821], [4.246, 6.279, 12.319], [6.864, 8.237, 11.546], [8.741, -0.13, 17.31], [9.236, 5.045, 12.599], [3.863, 8.553, 16.913], [1.682, 10.007, 14.881], [10.125, 1.128, 14.246], [9.464, 6.476, 13.503], [9.381, 8.783, 16.824], [0.639, 7.084, 13.416]]}, "run_times": ["melt and quench of 2 cells with the learned potential PET-MAD, 64 runs (155 atoms): 1,878 to 4,129 s each on 4 vCPUs (AMD EPYC, Intel Xeon).", "r²SCAN relaxation, 128 runs (155 atoms): 105 to 705 s each on 16 vCPUs (AMD EPYC, Intel Xeon).", "HSE06 single point, 4 runs (155 atoms): 358 to 824 s each on 16 vCPUs (AMD EPYC, Intel Xeon)."]}